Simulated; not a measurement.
{"formula": "La3ReO8", "space_group": "Cmcm", "property": "spin–orbit splittings at the band edges", "method": {"name": "r²SCAN with spin–orbit coupling", "program": "dft", "known_error": "In our tests on 11 semiconductors with no atom heavier than tellurium, r²SCAN's split-off energies were typically 5% under the measured ones (in Carrier and Wei, arXiv:cond-mat/0403409), while its gaps are usually too narrow, and its spin splittings have had only one test against measurement (Sakano et al., arXiv:1205.3005)."}, "notes": ["The bands, and so the gap, were made self-consistent with spin–orbit coupling, with no atom moved.", "The crystal has an inversion, which with time reversal keeps every level twofold, so no band's spins are split.", "Coordinates of k are in the reciprocal axes of the conventional cell.", "The remaining notes are on the crystal's structure and ground state.", "The gap in r²SCAN is typically 20 to 30% too narrow, by our tests."], "values": {"r²SCAN_gap_without_the_coupling_eV": 2.29, "r²SCAN_gap_with_the_coupling_eV": 2.21, "valence_top_at": "near k = (0.33, 0.17, 0)", "conduction_bottom_at": "near k = (0, 0, 0.08)", "valence_spin_splitting_meV": 0, "valence_spin_splitting_coefficient_α_eV_Å": 0, "conduction_spin_splitting_meV": 0, "conduction_spin_splitting_coefficient_α_eV_Å": 0}, "structure": {"cell": {"a": 8.69, "b": 12.465, "c": 6.23}, "sites": [["La", "4c", 0, 0.1027, 0.25], ["La", "8g", 0.2238, 0.3847, 0.25], ["Re", "4c", 0, 0.6803, 0.25], ["O", "4c", 0, 0.5345, 0.25], ["O", "4c", 0, 0.8365, 0.25], ["O", "8e", 0.1641, 0, 0], ["O", "8f", 0, 0.3042, 0.0472], ["O", "8g", 0.217, 0.6877, 0.25]], "relaxed_in": "r²SCAN", "starting_structure": "a calculated one from the Materials Project"}, "ground_state": {"method": "r²SCAN", "program": "dft", "energy_above_hull_meV_per_atom": 17, "magnetic_order": "none"}, "notes_on_the_results": {"notes": ["Without the coupling, neither edge is a threefold level that lies clear of the other bands, so no split-off energy is given.", "The remaining notes are on the crystal's structure and ground state.", "The crystal's relaxation began in space group P2_1/m with 24 atoms in the primitive cell, and ended within 0.03 Å of the higher symmetry of space group Cmcm.", "The crystal lies 17 meV per atom above another structure of this formula, one built by analogy with a form of Pr₃ReO₈, in space group P2_1/c."]}, "run_times": {"this_property": ["r²SCAN+SOC single point with band energies (24 atoms, 30 k-points, with a search for the band edges over many further k-points): 24 s on 16 vCPUs (AMD EPYC)."]}}